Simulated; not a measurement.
{"formula": "Sc3CoNi2", "space_group": "Cmmm", "property": "magnetocrystalline anisotropy and orbital moments", "method": {"name": "r²SCAN with spin–orbit coupling, in the projected form, by second variation, summed by tetrahedra", "program": "dft", "known_error": "On 20 ferromagnetic metals in our tests, given their measured structures and orders, it had the measured easy direction for 16 and the anisotropy constant within a factor of two for 10, but another order can reverse its sign. r²SCAN has no unique form for spins that can tilt. On 60 random magnets with small cells, in the DFT code but with smearing, older PAW data and coarser k-meshes, the spin–orbit part in its multicollinear form, which we trust less, differed from the projected form's by a median of 21%, and had the other sign for 6. In the projected form, second variation came within 10% of self-consistent runs for 56 of the 58 of those that had both."}, "notes": ["The anisotropy is for 0 K, and includes the dipolar energy. We haven't tested the orbital moments against measurements.", "An element's sites are numbered as they come in the structure.", "The remaining notes are on the crystal's structure and ground state.", "r²SCAN puts the magnetic metals Cr, Fe and Co too low in energy beside many of their compounds, so one that has been made can seem unstable, most of all where that element is among its competing phases.", "r²SCAN can give a metal moments that are too large, or that the real one lacks, and can choose the wrong order."], "caution": "Some of these results are doubtful; see the notes after them.", "values": {"anisotropy_constant_MJ_per_m3": 0.0011, "anisotropy_energy_meV_per_magnetic_atom": 0.0006, "easy_axis": "b", "hard_axis": "c", "direction_is_clear_of_the_k_point_error": false, "spin_magnetisation_T": 0.13, "orbital_moments_μB": {"spins along b": {"Sc1": -0.003, "Sc2": -0.006, "Co": 0.046, "Ni1": 0.024, "Ni2": 0.004, "Ni3": 0.02}, "spins along a": {"Sc1": -0.005, "Sc2": -0.004, "Co": 0.047, "Ni1": 0.024, "Ni2": 0.005, "Ni3": 0.02}}}, "structure": {"cell": {"a": 4.461, "b": 13.381, "c": 6.287}, "sites": [["Sc", "4k", 0, 0, 0.2501], ["Sc", "8n", 0, 0.3326, 0.2487], ["Co", "4i", 0, 0.1663, 0], ["Ni", "2b", 0.5, 0, 0], ["Ni", "2c", 0.5, 0, 0.5], ["Ni", "4j", 0, 0.1657, 0.5]], "relaxed_in": "r²SCAN", "starting_structure": "a calculated one from the Alexandria database"}, "ground_state": {"method": "r²SCAN", "program": "dft", "energy_above_hull_meV_per_atom": 2, "magnetic_order": "ferromagnetic"}, "notes_on_the_results": {"notes": ["Spin–orbit coupling is added to the collinear state by second variation. In r²SCAN the spin moments within atomic spheres are Sc1 −0.09, Sc2 −0.13, Co 1.37, Ni1 0.46, Ni2 0.07, Ni3 0.27 μB. The magnetic atoms are taken to be those of Co.", "The easiest direction comes out as b. Spins along a cost 0.0006 meV per magnetic atom more, and along c, the hardest, 0.0098. The barrier between the first two is K = 0.0011 MJ/m³, to within about 0.0027 from the k-points and how they are summed. K is too near its error, so which direction is easier isn't settled.", "In meV per magnetic atom, the energy along a less that along b is made of +0.0011 from spin–orbit coupling in second variation with smearing, −0.0005 from removing the smearing and +0.0001 from the dipolar fields between the atoms (without a sample's shape). Half the change in each element's spin–orbit energy is Sc −0.0001, Co +0.0010, Ni +0.0002. That splits what two elements cause together equally between them, and would add up to the first part if second order were exact. The shares leave out what removing the smearing adds, so they are at best a rough guide to which element causes the anisotropy.", "Orbital moments are means over a site's atoms, projected on orthogonalised (Löwdin) atomic orbitals, in second variation, and positive where parallel to the atom's spin.", "The anisotropy field 2|K|/M would be 0.0210 T and the hardness 0.28, but no field, magnetic hardness or energy product is given as a value, since K's sign isn't settled.", "The dipolar part is summed over the spin density of the run without spin–orbit coupling. It leaves out each atom's field on itself, taking an atom to be all the points that lie nearest to it.", "In its projected form, r²SCAN sees the spin density only along the direction that is being tested, so a tilt of the spins away from that direction has no exchange field.", "The finest k-mesh has 2,400 points. The directions' energies are summed on it by tetrahedra, which have no smearing but converge more slowly with the k-mesh. The density, the spin and orbital moments and the elements' shares have a Gaussian smearing of 0.1 eV. The PAW data and the cutoff, of 561 eV, are the defaults of the DFT code."]}, "run_times": {"this_property": ["r²SCAN single point (12 atoms, 300 k-points, spin-polarised): 45 s on 8 vCPUs (Intel Xeon).", "NumPy and SciPy, dipolar sum over the spin density: 7 s on 8 vCPUs (Intel Xeon).", "r²SCAN single point with force-theorem magnetic anisotropy, continued from the converged state (12 atoms, 300 k-points, 2,400-point k-mesh for the non-self-consistent bands, spin-polarised): 5.7 min on 8 vCPUs (Intel Xeon).", "Together these used 52 vCPU-minutes."]}}